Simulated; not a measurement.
{"formula": "Cr2GeC", "space_group": "P6_3/mmc", "property": "altermagnetism and spin splitting", "method": {"name": "r²SCAN", "program": "dft", "known_error": "Its classing of a given order agreed with a second analysis for all 137 antiferromagnets in our tests, so it is as sure as the calculated order and structure."}, "notes": ["In the calculated order, spins are opposed in all of the Cr–Cr pairs at 2.69 Å and in none at 3.02 Å. The real crystal's pattern can be another.", "The remaining notes are on the crystal's structure and ground state.", "r²SCAN can give a metal moments that are too large, or that the real one lacks, and can choose the wrong order."], "values": {"is_altermagnet": false, "largest_spin_moment_within_a_sphere_μB": 1.94, "best_other_order_less_best_altermagnet_meV_per_magnetic_atom": -124}, "structure": {"cell": {"a": 3.024, "c": 12.037}, "sites": [["Cr", "4f", "1/3", "2/3", 0.5851], ["Ge", "2c", "1/3", "2/3", 0.25], ["C", "2a", 0, 0, 0]], "relaxed_in": "r²SCAN", "starting_structure": "a calculated one from the Materials Project"}, "ground_state": {"method": "r²SCAN", "program": "dft", "energy_above_hull_meV_per_atom": 0, "magnetic_order": "antiferromagnetic"}, "notes_on_the_results": {"notes": ["It isn't an altermagnet, since an inversion takes one spin's atoms to the other's, which makes the two spins' bands the same at every k-point. Of the orders that were searched, the best altermagnet lies 124 meV per Cr higher. That compares the best order of each sort on the structure and k-points of the search's rougher runs, and so leaves out what each gains by relaxing."]}}